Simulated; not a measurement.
{"formula": "Na4LiNp3N8", "space_group": "R-3m", "property": "band gap", "method": {"name": "HSE06, without phonons or spin–orbit coupling", "program": "dft", "known_error": "We have no test on such magnets, and in our tests on four magnetic dioxides of actinides HSE06 missed the measured gap by 0.3 eV on average."}, "notes": ["Spin–orbit coupling, which is left out, splits a partly filled f shell, and may change this gap markedly.", "The remaining notes are on the crystal's structure and ground state.", "A partly filled 5f shell has several states in r²SCAN, and a calculation can end in one that is up to 0.1 eV per atom above the lowest, with another gap and another ranking of the magnetic orders.", "The ground state's moments on neptunium are the spins alone, without the orbital moments that spin–orbit coupling brings. The real moments on neptunium, and their order, may be quite different, or they may vanish.", "r²SCAN puts the filled 5f levels of neptunium too high and the empty ones too low, so the real gap may be much wider than r²SCAN's.", "r²SCAN can choose the wrong magnetic order, or give one to a crystal that really has none."], "caution": "The crystal's structure or ground state is in some doubt; see the notes after the results.", "structure": {"cell": {"a": 6.803, "c": 16.595}, "sites": [["Na", "3a", 0, 0, 0], ["Na", "9e", 0.5, 0, 0], ["Li", "3b", 0, 0, 0.5], ["Np", "9d", 0.5, 0, 0.5], ["N", "6c", 0, 0, 0.2323], ["N", "18h", 0.1475, 0.8525, 0.1057]], "relaxed_in": "r²SCAN", "starting_structure": "a calculated one from the Alexandria database"}, "values": {"band_gap_eV": 1.86, "gap_type": null, "least_direct_gap_eV": null, "band_gap_with_spin_orbit_eV": null}, "ground_state": {"method": "r²SCAN", "program": "dft", "energy_above_hull_meV_per_atom": 78, "band_gap_eV": 0.91, "band_gap_with_spin_orbit_eV": 0.56, "magnetic_order": "antiferromagnetic"}, "notes_on_the_results": {"notes": ["Whether the gap is direct is left open, since the calculated cell, of 32 atoms, is nearly 8 copies of a smaller one, whose bands it folds together.", "HSE06 with spin–orbit coupling isn't set up here for magnets. The change that the coupling makes in r²SCAN would leave a gap of 1.50 eV, but what it does to this partly filled shell there needn't hold in HSE06.", "The remaining notes are on the crystal's structure and ground state.", "In its magnetic order, a distortion strains the crystal by up to 2.6% and shifts atoms by up to 0.10 Å, which is averaged out in the structure that is given."]}, "run_times": {"this_property": ["HSE06 single point with band energies, 2 runs (32 atoms, 18 k-points, bands at 4 k-points, spin-polarised): 11 to 17 min each on 16 vCPUs (Intel Xeon).", "PBEsol+U single point, 2 runs (32 atoms, 9 k-points, spin-polarised): 38 to 59 s each on 4 vCPUs (Intel Xeon).", "PBEsol+U search for the lowest filling of the orbitals (32 atoms, 9 k-points, spin-polarised, light settings): 3.7 min on 4 vCPUs (Intel Xeon).", "Together these used 7.9 vCPU-hours."]}}